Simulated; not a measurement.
{"property": "adsorption energy beyond DFT", "adsorbate": "AlMe2Cl", "adsorbate_name": "chlorodimethylaluminium", "adsorbate_formula": "C2H6AlCl", "surface": "bare rutile TiO₂(110)", "series": ["Adsorption of the methylaluminium chlorides on bare rutile TiO₂(110), changing the number of Cl", "Adsorption of compounds of Al on bare rutile TiO₂(110), changing the ligands", "Adsorption of AlMe2Cl on the bare (110) faces of rutile oxides, changing the metal", "Adsorption of AlMe2Cl on bare TiO₂ and SrTiO₃, changing the form and face", "Adsorption of AlMe2Cl on rutile TiO₂(110), changing how the surface is ended"], "definition": "The energy of the slab with one adsorbate, less those of the relaxed clean slab and the free adsorbate, so that a negative one means binding. It has no zero-point, thermal or spin–orbit term.", "slab": "The slab was cut from the bulk crystal, with 3 trilayers, of which the lowest is held. Its back has split water, which stands in for the crystal below. Its cell has 78 O, 12 H and 36 Ti, and one adsorbate on one side, which is 0.87 per nm².", "structures": "A value beyond DFT is from single points on r²SCAN+rVV10's lattice and structures, and not at its own minimum. The structure with the adsorbate is the lowest found in which it stays whole, from poses that learned potentials proposed. Its Cl is bonded to 1 Ti of the surface; its Al is bonded to 1 O of the surface.", "methods": {"RPA": "Exact exchange and the RPA's correlation on PBEsol's orbitals, with PAW, cutoffs of 570 eV for the orbitals and 200 eV for the response, and the DFT code's own corrections for that cutoff and for the mesh. It takes the whole slab, without spin, in a cell 24 Å high, with the k-point (0.5, 0.5), and the free adsorbate in a box. rSE adds renormalised single excitations.", "the functionals": "Plane-wave PAW DFT, with a dipole correction and Gaussian smearing of 0.01 eV, extrapolated to none. r²SCAN+rVV10 relaxed the slabs at a cutoff of 570 eV with a shifted 2×2 mesh. rev-vdW-DF2, RPBE-D3, HSE06-D3 and ωB97M-V are self-consistent single points on those structures, at 510 eV (570 for ωB97M-V). D3 is the dftd3 library's, with zero damping for RPBE and Becke–Johnson damping for HSE06. The free adsorbate is in a box, at Γ, relaxed from a conformer that the learned potential OrbMol chose. The DFT code's cutoffs are the middle of a smooth edge, and its single points have its search for lower electronic states. The slab's runs have no spin, and that with the adsorbate was tested for a magnetic state."}, "known_errors": {"beyond DFT": "This sort of face and adsorbate is unchecked against measurements. Against 13 measured energies of small molecules on bare TiO₂, RPA+rSE erred by 0.23 eV (29%) on average, nearly all by binding too strongly, which missed our marks; RPA erred by 0.06 eV (8%) on average, which met our marks; r²SCAN+rVV10 erred by 0.14 eV (18%) in the same cases. rSE can overshoot in bonds to a metal with an empty d shell. In 76 adsorptions on covalent faces, mostly weak ones (with a median of 0.4 eV), correcting a cluster to CCSD(T) moved RPA+rSE by 0.03 eV (6%) on average, and the RPA alone lay 0.09 eV (17%) from the result. In tests of convergence alone, a finer mesh or a higher response cutoff moved the RPA by 0.01 eV (1%) on average.", "the functionals": "Against 25 measured energies of small molecules on bare MgO, TiO₂ and ZnO, r²SCAN+rVV10 passed our check. It missed them by 0.12 eV on average (20% of their mean), always binding too strongly, and changes between like cases by 0.08 eV (23%). The other methods' errors in the energies were 9% in rev-vdW-DF2, 17% in RPBE-D3, 24% in HSE06-D3 and 19% in ωB97M-V. None of those adsorbates had Al or Cl, so this case counts as unchecked. In 76 adsorptions of molecules on silicon and, less often, its oxide and nitride, mostly weak ones, the mean differences from our values corrected to CCSD(T) were 8% (0.05 eV) for r²SCAN+rVV10, 10% for rev-vdW-DF2, 12% for ωB97M-V, 15% for RPBE-D3 and 17% for HSE06-D3. In 70 random cases, two searches that were at least as thorough as this one differed by over 0.05 eV in five (by up to 1.2 eV, or about 50%), and in a sixth only one of them found a minimum with the molecule whole. So a lower structure is missed in a few per cent or more. In 25 cases, 1.3 to 2 times the area moved the energy by 0.02 eV on average (1%), and 0.19 at most. In 27 cases on nine crystalline faces, a slab half as thick again moved it by 0.01 eV on average (1%) and 0.08 at most, but on rutile TiO₂(110) the thickness moved it by up to 0.3 eV (12%)."}, "notes": ["Binding on this face swings with the number of layers. On the bare slab, split water is bound about 0.1 eV (8%) more strongly than the mean for six and seven layers, and NH₃ within 2% of it. The slab's highest filled level lies in its lower half, about 0.3 eV inside the upper half's gap.", "The energies count from a single molecule, but its vapour can be largely dimers or larger clusters, from which it would bind less strongly."], "adsorption_energy_eV": {"RPA+rSE": -2.31, "RPA": -1.84, "r²SCAN+rVV10": -2.1, "rev-vdW-DF2": -1.81, "RPBE-D3": -1.73, "HSE06-D3": -2.27, "ωB97M-V": -2.12}, "agreement": "All the methods agree on the sign.", "parts_of_RPA+rSE_eV": {"without_correlation": -0.87, "RPA_correlation": -0.97, "single_excitations": -0.47}, "structure": {"about": "In Å, from the slab's nearest atom, with z along the outward normal.", "cell_ang": [[10.972, 0.0, 0.0], [3.312, 10.46, 0.0], [0.0, 0.0, 31.0]], "adsorbate": ["Al -0.41 0.55 1.71", "C 1.12 1.31 2.65", "H 0.85 1.48 3.69", "H 1.48 2.26 2.24", "H 1.98 0.63 2.65", "C -1.61 -0.67 2.64", "H -1.24 -1.69 2.65", "H -2.62 -0.71 2.22", "H -1.70 -0.35 3.68", "Cl -1.76 2.41 1.16"], "nearest_atoms_of_the_slab": ["O 0.00 0.00 0.00", "Ti -1.84 2.51 -1.29", "O -2.31 -1.83 -0.09", "O 2.44 1.65 -0.09", "O 0.11 2.41 -1.27", "O -2.33 0.63 -1.27", "O -1.37 4.40 -1.21", "O -3.78 2.63 -1.21", "Ti -1.16 -1.01 -1.19", "Ti 1.31 0.80 -1.18", "O -3.75 5.13 -0.05"]}, "run_times": ["the RPA on PBEsol's orbitals, in the DFT code, 2 runs (126 to 136 atoms): 64 to 67 s each on one H200.", "the RPA on PBEsol's orbitals, for the free adsorbate, in the DFT code (10 atoms): 28 s on one H100."]}